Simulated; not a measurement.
{"formula": "K2SO4", "space_group": "Pnma", "property": "relaxed structure and ground state", "method": {"name": "BEEF-vdW", "program": "VASP 6.6.1", "in_general": "The crystal is relaxed with density functional theory in VASP, a plane-wave PAW code, using BEEF-vdW, a nonlocal van der Waals functional that was trained on molecules, solids and surfaces, with spin. DFT starts from a learned potential's guess (PET-MAD or PET-OMat) where that lies near the starting structure, and from the starting structure too where the guess goes far. A few collinear magnetic orders are tried wherever a moment survives, and the relaxation keeps the starting symmetry unless such an order lowers it. All this is at 0 K, for perfectly ordered crystals, without zero-point energy, spin–orbit coupling or a Hubbard U. VASP gives the energies, forces and stresses, and our own optimiser moves the atoms and the cell, with the stress corrected for the finite cutoff."}, "values": {"volume_Å3_per_atom": 16.68, "density_g_per_cm3": 2.48, "formation_energy_eV_per_atom": -1.9, "band_gap_eV": 5.34, "least_direct_gap_eV": 5.34, "magnetic_order": "none"}, "structure": {"cell": {"a": 7.661, "b": 5.907, "c": 10.321}, "sites": [["K", "4c", 0.0094, 0.25, 0.201], ["K", "4c", 0.3277, 0.25, 0.9117], ["S", "4c", 0.2672, 0.25, 0.5806], ["O", "4c", 0.2015, 0.25, 0.4436], ["O", "4c", 0.4613, 0.25, 0.5827], ["O", "8d", 0.1998, 0.0431, 0.6478]], "relaxed_in": "BEEF-vdW", "starting_structure": "a measured one from the Crystallography Open Database", "before_relaxation": {"space_group": "Pnma", "cell": {"a": 7.478, "b": 5.77, "c": 10.071}, "sites": [["K", "4c", 0.0109, 0.25, 0.2045], ["K", "4c", 0.326, 0.25, 0.9106], ["S", "4c", 0.267, 0.25, 0.5801], ["O", "4c", 0.2024, 0.25, 0.4415], ["O", "4c", 0.4632, 0.25, 0.5838], ["O", "8d", 0.1983, 0.0412, 0.6478]]}}, "measured": ["Measured at 296 K: a = 7.478 Å, b = 5.770 Å and c = 10.071 Å (Ojima et al., Acta Crystallographica B, 1995; COD 2101318). The relaxed volume is 7.5% larger. In the measured cell, the relaxed fractional coordinates put every atom within 0.04 Å of its measured place."], "notes_on_the_results": {"notes": ["Relaxed K₂SO₄: space group Pnma, 28 atoms in the primitive cell, 16.68 Å³ per atom, 2.48 g/cm³", "Neighbours: K1 has 9 O at 2.79 to 3.20 Å. K2 has 10 O at 2.81 to 3.23 Å [1 more O at 3.55 Å]. S has 4 O (1 at 1.49 and 3 at 1.50 Å). O1 has 1 S at 1.50 Å and 5 K at 2.79 to 3.23 Å. O2 has 1 S at 1.49 Å and 4 K (1 at 2.81, 1 at 2.95 and 2 at 3.20 Å). O3 has 1 S at 1.50 Å and 5 K at 2.83 to 3.16 Å. The shortest K–S distance is 3.37 Å and K–K 3.86 Å.", "Formation energy: −1.900 eV per atom, from bcc K (space group Im-3m), orthorhombic S₈ (space group Fddd) and O₂ molecules.", "Magnetism: no moments survive from a start with parallel spins.", "Band gap (BEEF-vdW): 5.34 eV, direct, at Γ."]}, "run_times": {"this_calculation": ["VASP, BEEF-vdW single point, 2 runs (28 atoms): 66 s (12 k-points, spin-polarised, light settings) and 3.4 min (54 k-points) on 32 vCPUs.", "The learned potential PET-OMat, finite-difference Hessian to precondition DFT's relaxation (28 atoms): 9 s on 4 vCPUs (Intel Xeon).", "VASP, BEEF-vdW relaxation (28 atoms, 12 k-points, 4 steps): 4.1 min on 32 vCPUs (AMD EPYC).", "VASP, BEEF-vdW single point with band energies (28 atoms, 24 k-points, bands at 71 k-points): 6.7 min on 32 vCPUs (AMD EPYC).", "Together these used 8.2 vCPU-hours."]}}